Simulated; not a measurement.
{"formula": "Zr4Cr2Ge5", "space_group": "Ibam", "property": "magnetic ground state among collinear orders", "method": {"name": "r²SCAN", "program": "dft", "known_error": "On metals of V to Ni other than oxides and halides in our tests, it told rightly whether a magnet has a net moment or is an antiferromagnet in 82 of 96, made strong magnets' net moments 14% too large on average, and gave moments to 13 of 22 that have no magnetic order. Its competing phases and elements may have used any of our builds. Put on one zero, their energies agreed within 0.13 meV per atom in nine of ten, but about one magnetic run in fifty ended in another state."}, "notes": ["The moments are spins alone, and a site's is that within a sphere whose radius is about 0.4 of its atom's shortest bond.", "r²SCAN puts the magnetic metals Cr, Fe and Co too low in energy beside many of their compounds, so one that has been made can seem unstable, most of all where that element is among its competing phases.", "Plain r²SCAN's moments in the antiferromagnetic metals that we tested were about right where the measured ones are large, but 1 to 2 μB too high where those are about 2 μB or less. Plain r²SCAN also gives moments, small or large, to many metals that have no magnetic order."], "caution": "Some of these results are doubtful; see the notes after them.", "values": {"magnetic_order": "antiferromagnetic", "kind_of_order_is_decided_in_this_method": true, "net_moment_μB_per_formula_unit": 0.0, "site_moments_μB": {"Cr": [2.93, -2.93]}, "list_of_orders": [{"order": "the ground state's order (spins opposed in all of the Cr–Cr pairs at 2.73 Å, none at 4.47 Å and none at 6.94 Å)", "energy_meV_per_magnetic_atom": -85}, {"order": "spins opposed in all of the Cr–Cr pairs at 2.73 Å, none at 4.47 Å and all at 6.94 Å", "energy_meV_per_magnetic_atom": -72}, {"order": "spins opposed in half of the Cr–Cr pairs at 2.73 Å, none at 4.47 Å and half at 6.94 Å", "energy_meV_per_magnetic_atom": -63}, {"order": "spins opposed in all of the Cr–Cr pairs at 2.73 Å, half at 4.47 Å and all at 6.94 Å", "energy_meV_per_magnetic_atom": -59}, {"order": "parallel spins", "energy_meV_per_magnetic_atom": 0}]}, "structure": {"cell": {"a": 8.265, "b": 17.434, "c": 5.394}, "sites": [["Zr", "8j", 0.1039, 0.1442, 0], ["Zr", "8j", 0.2232, 0.4414, 0], ["Cr", "8g", 0, 0.3007, 0.25], ["Ge", "4a", 0, 0, 0.25], ["Ge", "8j", 0.1008, 0.5836, 0], ["Ge", "8j", 0.2038, 0.7875, 0]], "relaxed_in": "r²SCAN", "starting_structure": "a guess, made by putting other elements into another crystal's structure, and relaxing or resizing it with learned potentials"}, "ground_state": {"method": "r²SCAN", "program": "dft", "energy_above_hull_meV_per_atom": 41}, "notes_on_the_results": {"notes": ["By their coarse meshes of k-points, the list's energies can be several meV off.", "Spins are opposed in all of the Cr–Cr pairs at 2.70 Å. The spins form alternating (001) layers, 2.7 Å apart.", "This is the lowest state found from 18 collinear starts. The list's distances and energies, per Cr, are from rougher runs with fewer k-points, on the structure relaxed from parallel spins. With the two compared states relaxed and with the full k-points, this state lies 100 meV per Cr below parallel spins. The list leaves out further states, from −59 up."]}}